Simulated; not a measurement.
{"formula": "HfTiN2", "space_group": "P6_3/mmc", "property": "plasma frequency and Fermi velocity", "method": {"name": "r²SCAN", "program": "The DFT code and BoltzTraP2 26.3.1", "known_error": "In our tests on 28 metals, its plasma frequencies missed the measured ones by 13% in the median and were mostly too high, most of all in the magnets Fe and FeSn, at 1.7 and 2.6 times the measured."}, "notes": ["BoltzTraP2 interpolated the bands from 455 irreducible k-points. The sums over the Fermi surface are at 300 K, without spin–orbit coupling. The plasma frequency is Drude's, unscreened. All electrons are taken to have one mean free path λ, which isn't calculated. Correlations that make electrons heavier are left out."], "caution": "Some of these results are doubtful; see the notes after them.", "structure": {"cell": {"a": 3.094, "c": 10.312}, "sites": [["Hf", "2a", 0, 0, 0], ["Ti", "2c", "1/3", "2/3", 0.25], ["N", "4f", "1/3", "2/3", 0.6231]], "relaxed_in": "r²SCAN", "starting_structure": "a calculated one from the Alexandria database"}, "values": {"plasma_frequency_eV": 0.86, "rms_fermi_velocity_1e5_m_per_s": 3.04, "resistivity_times_mean_free_path_1e-16_ohm_m2": 229, "lowest_plasma_frequency_eV": 0.81, "highest_plasma_frequency_eV": 0.94, "resistivity_times_mean_free_path_along_best_axis_1e-16_ohm_m2": 199, "resistivity_times_mean_free_path_along_worst_axis_1e-16_ohm_m2": 248}, "ground_state": {"method": "r²SCAN", "program": "dft", "energy_above_hull_meV_per_atom": 51, "magnetic_order": "none"}, "notes_on_the_results": {"notes": ["The plasma frequency is 0.81 eV in the ab plane and 0.94 along c, with a root mean square of 0.86.", "The resistivity times λ is 248 × 10⁻¹⁶ Ω m² in the ab plane and 199 along c, with a harmonic mean of 229.", "In this method it has few carriers, whose number rests on a slight overlap of the bands, so these figures are only rough.", "The remaining notes are on the crystal's structure and ground state.", "Another structure of this formula, one from Alexandria in space group I4_1/amd, lies 12 meV per atom below the crystal.", "The ground state's bands, in r²SCAN, touch or overlap only slightly, and that functional can close a real gap."]}, "run_times": {"this_property": ["r²SCAN single point with band energies, 2 runs (8 atoms, 676 k-points): 9 s (bands at 81 k-points) and 11 s (bands at 192 k-points) on 4 vCPUs (AMD EPYC).", "r²SCAN single point with band energies, 3 runs (8 atoms, 676 k-points): from 6 s (bands at 320 k-points) to 8 s (bands at 455 k-points) on 16 vCPUs (AMD EPYC), summing to 21 s.", "BoltzTraP2, band interpolation and Boltzmann transport, 3 runs (8 atoms, 4 bands): from 3 s (192 irreducible k-points) to 4 s (455 irreducible k-points) on 4 vCPUs (AMD EPYC), summing to 11 s.", "Together these used 7.7 vCPU-minutes."]}}